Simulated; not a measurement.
{"formula": "Zn3Al13", "space_group": "Amm2", "property": "plasma frequency and Fermi velocity", "method": {"name": "r²SCAN", "program": "The DFT code and BoltzTraP2 26.3.1", "known_error": "In our tests on 28 metals, its plasma frequencies missed the measured ones by 13% in the median and were mostly too high, most of all in the magnets Fe and FeSn, at 1.7 and 2.6 times the measured."}, "notes": ["The sums over the Fermi surface are at 300 K, without spin–orbit coupling. The plasma frequency is Drude's, unscreened. All electrons are taken to have one mean free path λ, which isn't calculated. Correlations that make electrons heavier are left out."], "caution": "Some of these results are doubtful; see the notes after them.", "structure": {"cell": {"a": 8.02, "b": 7.903, "c": 7.944}, "sites": [["Zn", "2a", 0, 0, 0], ["Zn", "4c", 0.2498, 0, 0.2519], ["Al", "2a", 0, 0, 0.5012], ["Al", "2b", 0.5, 0, 0.002], ["Al", "2b", 0.5, 0, 0.5018], ["Al", "4c", 0.2498, 0, 0.7514], ["Al", "4d", 0, 0.2479, 0.2511], ["Al", "4e", 0.5, 0.2489, 0.2517], ["Al", "8f", 0.2493, 0.2489, 0.0016]], "relaxed_in": "r²SCAN", "starting_structure": "a calculated one from the Alexandria database"}, "values": {"plasma_frequency_eV": 9.52, "rms_fermi_velocity_1e5_m_per_s": 12.6, "resistivity_times_mean_free_path_1e-16_ohm_m2": 7.32, "lowest_plasma_frequency_eV": 9.4, "highest_plasma_frequency_eV": 9.7, "resistivity_times_mean_free_path_along_best_axis_1e-16_ohm_m2": 7.15, "resistivity_times_mean_free_path_along_worst_axis_1e-16_ohm_m2": 7.43}, "ground_state": {"method": "r²SCAN", "program": "dft", "energy_above_hull_meV_per_atom": 27, "magnetic_order": "none"}, "notes_on_the_results": {"notes": ["The plasma frequency is 9.70 eV along a, 9.46 along c and 9.40 along b, with a root mean square of 9.52. On their own k-mesh, these sums have 0.34 states per eV and atom at the Fermi level.", "The resistivity times λ is 7.15 × 10⁻¹⁶ Ω m² along a, 7.38 along c and 7.43 along b, with a harmonic mean of 7.32.", "These figures aren't quite converged: between the two densest k-meshes that were used, the lowest, the middle and the highest plasma frequency differ by 0.27, 0.27 and 0.39 eV, and their root mean square by 3%.", "A check of the slopes at some points suggests that the interpolation makes the plasma frequency about 3% too low."]}, "run_times": {"this_property": ["r²SCAN single point with band energies, 25 runs (16 atoms, 192 k-points): from 11 s (bands at 62 k-points) to 64 s (bands at 1,542 k-points) on 16 vCPUs (AMD EPYC), summing to 17 min.", "BoltzTraP2, band interpolation and Boltzmann transport, 5 runs (16 atoms): from 18 s (11 bands, 62 irreducible k-points) to 50 s (12 bands, 2,448 irreducible k-points) on 4 vCPUs (Intel Xeon), summing to 2.2 min.", "BoltzTraP2, band interpolation and Boltzmann transport, 2 runs (16 atoms, 12 bands): 3.0 min (6,636 irreducible k-points) and 11 min (13,875 irreducible k-points) on 32 vCPUs.", "Together these used 12 vCPU-hours."]}}